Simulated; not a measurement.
{"formula": "ScPd2Sn2", "space_group": "Pmmn", "property": "electric field gradients and quadrupole couplings", "method": {"name": "r²SCAN", "program": "our DFT code", "known_error": "In our tests on 74 crystals, 83 quadrupole couplings of various elements lay typically 10% from the measured ones, and within 25% four times in five, though small ones can be far off."}, "notes": ["The gradients are for atoms at rest. Vzz is the tensor's principal value of largest size. A coupling is the size of eQVzz/h, for the isotope's tabulated quadrupole moment Q (Stone, IAEA, INDC(NDS)-0833, 2021). A site's number counts its element's sites in the structure's order.", "Spin–orbit coupling is left out, which can move the gradients at and beside Sn. In our tests it moved some heavy elements' by next to nothing, and Bi's in Bi₂Se₃ by over half."], "caution": "Some of these results are doubtful; see the notes after them.", "values": {"sites": {"Sc": {"Vzz_1e21_V_per_m2": -2.18, "asymmetry": 0.41, "Vzz_axis": "along b", "isotope": "45Sc", "quadrupole_coupling_size_MHz": 11.6, "highest_NQR_line_MHz": 2.44}, "Pd1": {"Vzz_1e21_V_per_m2": -3.12, "asymmetry": 0.91, "isotope": "105Pd", "quadrupole_coupling_size_MHz": 49.7, "highest_NQR_line_MHz": 13.4}, "Pd2": {"Vzz_1e21_V_per_m2": -3.97, "asymmetry": 0.05, "isotope": "105Pd", "quadrupole_coupling_size_MHz": 63.4, "highest_NQR_line_MHz": 19.0}, "Sn1": {"Vzz_1e21_V_per_m2": -8.43, "asymmetry": 0.61}, "Sn2": {"Vzz_1e21_V_per_m2": 10.3, "asymmetry": 0.65}}}, "structure": {"origin_choice": 2, "cell": {"a": 4.6, "b": 4.686, "c": 9.406}, "sites": [["Sc", "2a", 0.25, 0.25, 0.1736], ["Pd", "2b", 0.25, 0.75, 0.3307], ["Pd", "2b", 0.25, 0.75, 0.9914], ["Sn", "2a", 0.25, 0.25, 0.5023], ["Sn", "2a", 0.25, 0.25, 0.8334]], "relaxed_in": "r²SCAN", "starting_structure": "a calculated one from the Alexandria database"}, "ground_state": {"method": "r²SCAN", "program": "our DFT code", "energy_above_hull_meV_per_atom": 12, "magnetic_order": "none"}, "notes_on_the_results": {"notes": ["The gradient at Pd1 and Pd2 is what is left of large parts that cancel. In our repeats of gradients over 0.3 × 10²¹ V/m² that passed our other checks, our DFT code's and VASP's sizes differed by over a quarter at 3 of 36 sites of Pd and 12 of 55 of Pt.", "At Pd1, Pd2, Sn1 and Sn2, a coarser mesh of k-points may change the gradient by up to a quarter, or by 0.04 × 10²¹ V/m² where it is small.", "Where the asymmetry is near 1, Vzz's sign and axis say little."]}, "run_times": {"this_property": ["Our DFT code, r²SCAN single point with electric field gradients, 2 runs (10 atoms): 14 s (900 k-points) and 25 s (1,960 k-points) on 16 vCPUs (AMD EPYC)."]}}